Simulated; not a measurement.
{"formula": "FrRuCl6", "space_group": "R-3m", "property": "Mössbauer parameters", "of": {"nucleus": "99Ru"}, "method": {"name": "r²SCAN+rVV10", "program": "dft", "known_error": "In our tests its isomer shifts missed 11 measured ones by 0.06 mm/s on average, of a range of 1.9."}, "notes": ["The parameters are for atoms at rest. Velocities are for the γ ray of 89.4 keV. The coupling is eQVzz, for the excited level's tabulated quadrupole moment Q of +231 mb (Stone, IAEA, INDC(NDS)-0833, 2021).", "The hyperfine field rests on the calculated magnetic order, leaves out its orbital and dipolar parts, which can be as large, and isn't given as a value. In our tests on two oxides, with parallel spins, it was 0.9 and 2.9 times the measured one.", "The isomer shift is against Ru metal, from the density at the nucleus by a straight line that is fitted to the measured shifts of 11 sites. Four of those are complex ions, which we calculated in salts of our own choice. We haven't compared this nucleus's calculated couplings with measured ones.", "The gradients are those of the magnetic state, whose order, uneven filling of the orbitals or slight distortion can give a site a gradient or an asymmetry that the structure's symmetry forbids.", "The gradient at Ru depends on how its open d shell is filled, which spin–orbit coupling, left out here, can change. In our tests on four salts of Fe with nearly degenerate d orbitals, the splittings were mostly 1.6 to 3 times too large.", "The remaining notes are on the crystal's structure and ground state.", "Nearly all the compounds of Fr from which the hull is built are copies of like elements' compounds, so a missing competing phase is likelier than usual.", "Without a U, the gap in r²SCAN+rVV10 of a compound with moments on an open d shell can be several times too narrow.", "The magnetic orders were compared without spin–orbit coupling, which is strong on Ru, and can change which is lowest.", "r²SCAN+rVV10 can choose the wrong magnetic order, or give one to a crystal that really has none."], "caution": "The crystal's structure or ground state is in some doubt; see the notes after the results.", "structure": {"cell": {"a": 6.75, "c": 18.136}, "sites": [["Fr", "3a", 0, 0, 0], ["Ru", "3b", 0, 0, 0.5], ["Cl", "18h", 0.1613, 0.8387, 0.4272]], "relaxed_in": "r²SCAN+rVV10", "starting_structure": "a guess, made by putting other elements into another crystal's structure, with its cell estimated from like compounds, by learned potentials and a fit to DFT's volumes"}, "values": {"sites": {"Ru": {"isomer_shift_mm_per_s": -0.14, "quadrupole_coupling_mm_per_s": -0.02, "Vzz_1e21_V_per_m2": -0.32, "asymmetry": 0.3, "Vzz_axis": "at 50° to its shortest bond (to Cl)", "contact_hyperfine_field_T": null}}}, "ground_state": {"method": "r²SCAN+rVV10", "program": "dft", "energy_above_hull_meV_per_atom": 8, "magnetic_order": "antiferromagnetic"}, "notes_on_the_results": {"notes": ["At Ru the calculation gives a contact hyperfine field of size 43.1 T.", "By Löwdin's projections, Ru's d orbitals hold 6.38 electrons, and dxy + dx²−y² − (dxz + dyz)/2 − dz² is −0.02, with z along the axis of Vzz. These counts move charge from anions to cations, so they compare only between sites with like neighbours, and to about 0.03 electron. A positive imbalance makes Vzz more positive, but uneven p orbitals, which aren't counted, often outweigh it.", "The remaining notes are on the crystal's structure and ground state.", "A non-collinear magnetic order, of which none was calculated, is likely to be lower."]}, "run_times": {"this_property": ["r²SCAN+rVV10 single point with electric field gradients (16 atoms, 100 k-points, spin-polarised): 39 s on 16 vCPUs (Intel Xeon).", "r²SCAN+rVV10 single point (16 atoms, 100 k-points, spin-polarised): 38 s on 16 vCPUs (Intel Xeon).", "Together these used 21 vCPU-minutes."]}}